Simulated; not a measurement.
{"formula": "NaBaPdH3", "space_group": "P6_3/mmc", "property": "surface energy and band edges", "of": {"face": "(1 0 -1 1)", "terminations": ["Na, with BaH at 0.34 Å beneath it as cut", "BaH, with PdH2 at 1.32 Å beneath it as cut"]}, "method": {"name": "r²SCAN on a slab", "program": "dft"}, "notes": ["The slab's two sides differ, so its energy and stress are their means, and any pair of numbers is in the order of the terminations.", "The slab is bare and stoichiometric. A learned potential (PET-OMat) chose its cut.", "The remaining notes are on the crystal's structure and ground state.", "The gap in r²SCAN is typically 20 to 30% too narrow, by our tests."], "caution": "Some of these results are doubtful; see the notes after them.", "structure": {"cell": {"a": 6.066, "c": 6.055}, "sites": [["Na", "2a", 0, 0, 0], ["Ba", "2c", "1/3", "2/3", 0.25], ["Pd", "2d", "1/3", "2/3", 0.75], ["H", "6h", 0.8312, 0.6624, 0.25]], "relaxed_in": "r²SCAN", "starting_structure": "a calculated one from the Materials Project", "slab": {"atoms": 60, "thickness_A": 19.8, "surface_cell": {"a": 6.07, "b": 8.57, "gamma": 69.3}}}, "values": {"mean_surface_energy_J_per_m2": null, "ionisation_energy_eV": null, "electron_affinity_eV": null}, "ground_state": {"method": "r²SCAN", "program": "dft", "energy_above_hull_meV_per_atom": 0, "magnetic_order": "none"}, "notes_on_the_results": {"notes": ["As cut, the slab has an electric field inside, from a polar cut or from charge that passes between its sides, and it wasn't relaxed. Another termination of this face needn't have one. Such a field tilts a slab's levels, and makes its energy depend on its thickness. So its figures are unreliable, and none is given as a value.", "The cut breaks 10.3 Na–H (2.33 Å) and 8.2 Ba–H (3.03 Å) bonds per nm², besides 4.1 Ba–Pd (3.03 Å) contacts, for the two new faces together."], "on_the_method": {"known_error": "None applies, since it gives no value."}}, "run_times": {"this_property": ["The learned potential PET-OMat, first guess at the structure, which DFT may not use (12 atoms): 11 s on 4 vCPUs (AMD EPYC).", "The learned potential PET-OMat, screening and relaxations of candidate slabs, 3 runs (at most 128 atoms): from 1.8 min (1 face) to 19 min (12 faces) on 16 vCPUs (AMD EPYC), summing to 25 min.", "r²SCAN relaxation in a fixed cell, 8 runs (cell with vacuum): from 10 s (24 atoms, 9 k-points, 5 steps) to 3.3 min (120 atoms, 4 k-points, 10 steps) on 16 vCPUs, summing to 7.5 min.", "r²SCAN single point, 10 runs: from 22 s (72 atoms, 2 k-points, cell with vacuum) to 5.2 min (60 atoms, 81 k-points, cell with vacuum) on 16 vCPUs (Intel Xeon), summing to 12 min.", "r²SCAN single point, 10 runs: from 8 s (12 atoms, 80 k-points) to 31 s (36 atoms, 16 k-points, cell with vacuum) on 4 vCPUs (Intel Xeon), summing to 2.6 min.", "r²SCAN single point with band energies, 4 runs (cell with vacuum): from 32 s (72 atoms, 8 k-points, bands at 14 k-points) to 3.8 min (120 atoms, 6 k-points, bands at 17 k-points) on 16 vCPUs, summing to 5.9 min.", "r²SCAN single point with band energies (12 atoms, 4×4×4 k-mesh, bands at 1 k-point): 4 s on 4 vCPUs (Intel Xeon).", "HSE06 single point with band energies (12 atoms, 4×4×4 k-mesh, bands at 4 k-points): 17 s on 16 vCPUs (Intel Xeon).", "HSE06 single point, 4 runs (cell with vacuum): from 10 s (24 atoms, 4 k-points) to 76 s (72 atoms, 2 k-points) on 16 vCPUs, summing to 3.1 min.", "Together these used 15 vCPU-hours.", "These runs were for 5 cuts of its faces together."]}}